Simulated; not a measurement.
{"material": "amorphous SiO₂/largely crystalline HfO₂ with an oxide layer of 75% B and 25% Ga", "family": "dipole layers between amorphous silica and largely crystalline hafnia", "design": {"dopant": "B", "codopant": "Ga", "share": 25}, "added_cations_1e14_per_cm2": {"B": 5.44, "Ga": 1.81}, "method": "Learned potentials made this structure. NEP89 quenched the two films, and PET-MAD relaxed them, and then, with every mass set to 25 u, melted the middle of the stack at 5000 K, held it at 3200 K for 4.5 ps, cooled it to 1400 K in 9 ps and then to 100 K, and relaxed it. r²SCAN at 500 eV (PAW, Γ point, dipole correction) then relaxed it for up to 12 steps, towards 0.12 eV/Å. Atoms tagged 0 stayed where the potentials put them, and those tagged 2 moved as one body. The undoped stacks' and crystalline oxides' values were calculated beforehand in the DFT code, with the same PAW files. A threshold shift is the vacuum step of a blank, which is the same stack with a layer of HfO₂, less this stack's.", "check_against_measurements": "This method missed its check: for six elements, differences between mean shifts were 0.32 V off, where 0.25 was allowed and predicting no change gives 0.44. That supports a large change's direction, and not its size. The other quantities are unchecked. No measured shift was compared for B. No measured shift was compared for Ga.", "limits": "There is no silicon channel, gate metal or fixed charge, and the layer was put at the interface by hand. The potentials have no explicit long-range electrostatics. PET-MAD's energies favour large dipoles more than r²SCAN's do, so it probably exaggerates differences between layers. The slab's free faces can set its gap. The melt's height is fixed by an assumed volume for each oxide, which the added thickness mostly repeats.", "note": "This is one small glass. Its step scatters from glass to glass by 0.6 to 1.2 V, depending on the layer, so only the mean of many is a prediction. A state's shares are as the DFT code divides it among the atoms, and another division would give other shares.", "zero_of_the_shifts": "The blank only adds HfO₂ to HfO₂, which should shift nothing, yet its vacuum step lies 0.26 ± 0.05 V from that of the stack with no layer, for an unknown cause. So the zero of these shifts is unsure by about that much, and those from the blank were mostly more negative than the measured ones.", "threshold_shift_of_all_cells_V": {"mean": 0.026, "standard_error": 0.08, "cells": 128, "mean_from_the_stack_with_no_layer": 0.29}, "r2SCAN": {"vacuum_step_hafnia_less_silica_eV": -2.359, "slab_gap_eV": 3.741, "highest_filled_state_shares": {"O": 0.95, "Si": 0.01, "Hf": 0.01, "Ga": 0.0, "B": 0.03}, "lowest_empty_state_shares": {"O": 0.4, "Si": 0.0, "Hf": 0.59, "Ga": 0.0, "B": 0.0}, "threshold_shift_V": 0.945, "largest_force_left_eV_per_angstrom": 0.114, "dopants": {"B": {"effective_coordination_number": 2.98, "oxygen_bond_angstrom": 1.369, "share_of_its_oxygens_on_Si": 0.38, "share_of_its_oxygens_on_Hf": 0.38}, "Ga": {"effective_coordination_number": 3.81, "oxygen_bond_angstrom": 1.832, "share_of_its_oxygens_on_Si": 0.0, "share_of_its_oxygens_on_Hf": 0.75}}, "Si_O_Si_bridges": 44, "oxygens_on_one_Si": 8, "O_O_bonds": 0}, "structure_from_the_learned_potentials": {"cell_angstrom": [10.5, 10.5, 29.0], "elements": "O O O O O Si Si O Si Si Si O Si Si O O O Si O Si Si O O Si Si Si O O O O O Si O O O O O O O O Si O O O Si O O O O O O O O Si O O O Si Si O Si Si Si O Si O Si O O O O O Hf O O O Hf O Hf O O O O O O O Hf O O O Hf Hf O O O O Hf O O O O O O Hf Hf O Hf O Hf O O Hf O O Hf Hf O O Hf O Hf O Hf O Hf O Hf O O Hf O Hf O O Hf O O O O O O O Hf Hf Ga O O O B O O B O O O O Ga O O B B O B B", "tags": "10101100000011110010110100110001001100111010000101011100101101001011011021122222121211221221222121211111111222211122211221121112221212122121121111111111111111111111", "positions_angstrom": [[9.96, 7.637, 10.879], [6.463, 9.793, 5.426], [8.545, 6.449, 12.58], [7.145, 3.904, 5.806], [9.523, 1.967, 13.84], [9.358, 0.856, 9.216], [5.062, 9.721, 6.264], [4.737, 3.018, 6.35], [2.286, 0.317, 6.343], [1.471, 7.931, 7.612], [6.609, 5.971, 8.699], [3.157, 4.156, 8.08], [1.746, 4.65, 12.127], [9.743, 6.173, 11.542], [1.267, 8.132, 9.167], [3.16, 4.628, 12.934], [5.326, 6.929, 8.324], [5.747, 4.28, 6.541], [1.577, 1.617, 14.47], [3.699, 2.698, 7.539], [0.454, 8.806, 10.377], [4.383, 2.713, 11.416], [3.79, 0.089, 5.707], [4.338, 3.478, 12.857], [8.681, 3.822, 6.374], [6.807, 9.943, 8.693], [10.08, 10.129, 10.009], [4.108, 8.158, 10.386], [4.597, 8.189, 6.154], [6.177, 4.528, 8.092], [0.676, 4.201, 8.718], [3.768, 1.796, 10.223], [8.748, 3.639, 7.994], [8.982, 10.395, 5.486], [0.63, 5.807, 12.351], [6.509, 6.345, 10.275], [1.889, 9.407, 7.055], [8.011, 6.479, 7.978], [9.672, 2.293, 9.932], [7.717, 0.7, 9.204], [2.119, 3.94, 9.329], [4.516, 2.015, 8.758], [5.79, 4.128, 13.111], [9.978, 0.842, 7.703], [9.97, 1.032, 6.087], [5.452, 10.163, 7.803], [8.366, 7.775, 5.663], [2.284, 2.414, 9.899], [2.732, 6.909, 7.36], [1.684, 9.195, 11.368], [0.962, 0.732, 5.479], [4.034, 2.481, 14.068], [3.705, 0.258, 10.71], [3.085, 1.666, 15.07], [9.45, 2.54, 5.727], [2.49, 1.681, 7.217], [5.771, 7.709, 12.274], [7.912, 9.303, 6.004], [5.706, 7.77, 10.654], [6.536, 8.999, 9.973], [9.066, 6.73, 6.718], [0.471, 2.674, 13.946], [4.341, 6.862, 7.015], [4.889, 5.607, 6.11], [3.308, 9.278, 11.291], [9.337, 5.275, 6.036], [9.708, 3.803, 9.31], [3.818, 8.961, 12.808], [0.046, 7.358, 7.048], [2.272, 4.898, 10.602], [9.384, 4.966, 10.436], [7.828, 9.237, 7.638], [9.653, 9.419, 22.034], [1.768, 1.819, 19.251], [3.33, 3.94, 18.767], [0.266, 0.67, 21.755], [6.985, 7.669, 23.125], [5.834, 2.419, 23.565], [4.394, 2.417, 22.045], [3.025, 9.411, 23.507], [10.058, 7.28, 17.802], [0.581, 5.92, 23.571], [6.115, 9.402, 19.907], [5.834, 5.923, 23.565], [6.838, 5.405, 19.291], [5.784, 3.639, 17.171], [6.986, 4.17, 23.131], [3.024, 5.914, 23.519], [1.916, 8.228, 18.18], [0.267, 4.168, 21.758], [9.651, 2.42, 22.037], [1.524, 3.97, 19.664], [2.988, 0.668, 21.56], [5.514, 4.167, 21.749], [3.025, 2.41, 23.524], [8.62, 5.214, 17.073], [9.652, 5.92, 22.033], [4.934, 2.14, 19.958], [0.582, 2.417, 23.574], [0.212, 10.469, 17.381], [7.406, 2.773, 18.697], [5.854, 1.306, 17.774], [10.306, 9.354, 20.01], [0.536, 7.431, 19.501], [8.678, 4.385, 18.956], [7.02, 7.812, 17.866], [0.176, 5.278, 16.323], [5.515, 7.666, 21.739], [4.397, 5.916, 22.044], [2.991, 7.655, 21.559], [8.273, 2.423, 23.503], [6.778, 7.448, 19.735], [1.885, 9.181, 15.182], [4.764, 6.873, 19.504], [1.734, 7.665, 23.144], [1.732, 4.164, 23.15], [8.242, 4.169, 21.546], [8.957, 9.058, 16.053], [8.159, 7.146, 16.332], [8.241, 0.674, 21.545], [6.982, 0.67, 23.128], [9.484, 6.006, 19.981], [3.639, 1.665, 18.422], [8.273, 9.42, 23.495], [0.001, 0.707, 19.233], [9.839, 2.609, 19.918], [6.628, 0.8, 19.652], [2.989, 4.157, 21.566], [0.583, 9.417, 23.572], [4.398, 9.416, 22.036], [9.96, 6.904, 15.333], [1.734, 0.665, 23.146], [1.709, 5.911, 19.898], [0.27, 7.67, 21.75], [4.966, 5.024, 18.342], [5.834, 9.419, 23.558], [8.274, 5.923, 23.497], [0.256, 4.295, 18.147], [8.244, 7.667, 21.543], [8.437, 0.389, 18.682], [3.788, 10.184, 18.643], [5.512, 0.669, 21.743], [0.484, 8.447, 16.373], [3.869, 8.3, 18.185], [8.851, 0.178, 16.869], [3.112, 2.187, 16.587], [0.971, 3.259, 12.497], [7.308, 6.717, 14.632], [4.654, 7.873, 13.066], [3.746, 0.189, 15.108], [0.396, 3.897, 15.01], [3.16, 9.538, 15.437], [7.969, 4.582, 13.862], [8.314, 1.564, 15.888], [7.187, 2.392, 14.011], [4.373, 6.944, 13.994], [3.481, 6.826, 15.508], [4.411, 6.32, 17.025], [3.93, 8.621, 16.178], [6.965, 3.687, 13.66], [6.394, 2.59, 17.765], [1.801, 6.468, 16.094], [8.367, 1.963, 14.593], [7.903, 5.954, 13.674]]}, "structure_after_r2SCAN": {"cell_angstrom": [10.5, 10.5, 29.0], "elements": "O O O O O Si Si O Si Si Si O Si Si O O O Si O Si Si O O Si Si Si O O O O O Si O O O O O O O O Si O O O Si O O O O O O O O Si O O O Si Si O Si Si Si O Si O Si O O O O O Hf O O O Hf O Hf O O O O O O O Hf O O O Hf Hf O O O O Hf O O O O O O Hf Hf O Hf O Hf O O Hf O O Hf Hf O O Hf O Hf O Hf O Hf O Hf O O Hf O Hf O O Hf O O O O O O O Hf Hf Ga O O O B O O B O O O O Ga O O B B O B B", "tags": "10101100000011110010110100110001001100111010000101011100101101001011011021122222121211221221222121211111111222211122211221121112221212122121121111111111111111111111", "positions_angstrom": [[10.0, 7.643, 10.882], [6.463, 9.793, 5.426], [8.64, 6.437, 12.604], [7.145, 3.904, 5.806], [9.748, 2.106, 13.891], [9.365, 0.854, 9.218], [5.062, 9.721, 6.264], [4.737, 3.018, 6.35], [2.286, 0.317, 6.343], [1.471, 7.931, 7.612], [6.609, 5.971, 8.699], [3.157, 4.156, 8.08], [1.894, 4.728, 12.104], [9.816, 6.173, 11.538], [1.289, 8.146, 9.169], [3.354, 4.768, 12.831], [5.326, 6.929, 8.324], [5.747, 4.28, 6.541], [1.792, 1.747, 14.593], [3.699, 2.698, 7.539], [0.486, 8.818, 10.382], [4.428, 2.714, 11.41], [3.79, 0.089, 5.707], [4.491, 3.574, 12.793], [8.681, 3.822, 6.374], [6.807, 9.943, 8.693], [10.104, 10.135, 10.012], [4.136, 8.145, 10.419], [4.597, 8.189, 6.154], [6.177, 4.528, 8.092], [0.676, 4.201, 8.718], [3.782, 1.805, 10.228], [8.748, 3.639, 7.994], [8.982, 10.395, 5.486], [0.719, 5.828, 12.331], [6.518, 6.345, 10.276], [1.889, 9.407, 7.055], [8.011, 6.479, 7.978], [9.68, 2.294, 9.934], [7.724, 0.698, 9.206], [2.124, 3.947, 9.32], [4.516, 2.015, 8.758], [5.993, 4.132, 12.965], [9.978, 0.842, 7.703], [9.97, 1.032, 6.087], [5.452, 10.163, 7.803], [8.366, 7.775, 5.663], [2.299, 2.434, 9.921], [2.732, 6.909, 7.36], [1.718, 9.192, 11.384], [0.962, 0.732, 5.479], [4.202, 2.698, 14.1], [3.726, 0.265, 10.718], [3.336, 1.801, 15.097], [9.45, 2.54, 5.727], [2.49, 1.681, 7.217], [5.874, 7.784, 12.269], [7.912, 9.303, 6.004], [5.741, 7.777, 10.655], [6.555, 9.0, 9.966], [9.066, 6.73, 6.718], [0.703, 2.794, 14.009], [4.341, 6.862, 7.015], [4.889, 5.607, 6.11], [3.341, 9.283, 11.307], [9.337, 5.275, 6.036], [9.712, 3.8, 9.31], [3.884, 8.974, 12.821], [0.046, 7.358, 7.048], [2.322, 4.944, 10.552], [9.421, 4.966, 10.45], [7.828, 9.237, 7.638], [10.077, 9.622, 22.068], [2.16, 1.994, 19.272], [3.716, 4.112, 18.799], [0.69, 0.872, 21.788], [7.409, 7.872, 23.159], [6.258, 2.622, 23.598], [4.818, 2.62, 22.079], [3.449, 9.614, 23.541], [10.383, 7.524, 17.864], [1.005, 6.122, 23.604], [6.551, 9.614, 19.99], [6.258, 6.125, 23.598], [7.214, 5.609, 19.361], [6.142, 3.827, 17.239], [7.41, 4.373, 23.164], [3.448, 6.117, 23.552], [2.3, 8.432, 18.218], [0.691, 4.37, 21.792], [10.075, 2.622, 22.071], [1.905, 4.16, 19.677], [3.412, 0.87, 21.593], [5.938, 4.37, 21.782], [3.449, 2.613, 23.557], [8.954, 5.446, 17.151], [10.076, 6.122, 22.067], [5.336, 2.341, 20.004], [1.006, 2.62, 23.608], [0.548, 10.67, 17.381], [7.804, 2.978, 18.728], [6.25, 1.495, 17.83], [10.714, 9.564, 20.041], [0.928, 7.635, 19.519], [9.054, 4.592, 19.017], [7.274, 8.01, 17.886], [0.464, 5.443, 16.346], [5.939, 7.868, 21.773], [4.821, 6.118, 22.078], [3.415, 7.858, 21.592], [8.697, 2.626, 23.536], [7.144, 7.653, 19.767], [2.164, 9.322, 15.186], [5.135, 7.084, 19.534], [2.158, 7.868, 23.178], [2.156, 4.367, 23.184], [8.666, 4.372, 21.579], [9.246, 9.26, 16.092], [8.445, 7.35, 16.359], [8.665, 0.876, 21.579], [7.406, 0.873, 23.162], [9.891, 6.196, 20.023], [4.04, 1.841, 18.462], [8.697, 9.623, 23.529], [0.394, 0.9, 19.237], [10.247, 2.804, 19.956], [7.042, 1.006, 19.709], [3.413, 4.36, 21.6], [1.007, 9.62, 23.605], [4.822, 9.618, 22.07], [10.239, 7.089, 15.386], [2.158, 0.868, 23.18], [2.088, 6.093, 19.911], [0.694, 7.873, 21.784], [5.338, 5.227, 18.388], [6.258, 9.622, 23.592], [8.698, 6.126, 23.531], [0.62, 4.482, 18.173], [8.668, 7.87, 21.576], [8.82, 0.594, 18.72], [4.216, 10.356, 18.677], [5.936, 0.872, 21.777], [0.768, 8.636, 16.392], [4.247, 8.485, 18.166], [9.177, 0.388, 16.894], [3.452, 2.27, 16.628], [1.208, 3.311, 12.542], [7.55, 6.861, 14.71], [4.766, 7.924, 13.071], [4.017, 0.333, 15.031], [0.639, 4.056, 15.027], [3.444, 9.684, 15.402], [8.037, 4.663, 14.008], [8.546, 1.752, 15.934], [7.388, 2.437, 13.991], [4.555, 7.001, 14.023], [3.747, 6.964, 15.576], [4.734, 6.489, 17.063], [4.226, 8.784, 16.156], [7.117, 3.727, 13.647], [6.784, 2.78, 17.807], [2.079, 6.62, 16.18], [8.577, 2.092, 14.616], [8.035, 6.021, 13.747]]}, "run_times": ["melt and quench of 2 cells with the learned potential PET-MAD, 64 runs (164 atoms): 2,203 to 5,410 s each on 4 vCPUs (AMD EPYC, Intel Xeon).", "r²SCAN relaxation, 128 runs (164 atoms): 99 to 746 s each on 16 vCPUs (AMD EPYC, Intel Xeon).", "HSE06 single point, 4 runs (164 atoms): 382 to 985 s each on 16 vCPUs (AMD EPYC, Intel Xeon)."]}